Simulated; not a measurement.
{"formula": "ZnUF6", "space_group": "C2/m", "property": "magnetic ground state among collinear orders", "method": {"name": "r²SCAN+U (U = 1 eV on uranium)", "program": "dft", "known_error": "On oxides and halides of Ce and uranium we have tested it on only two measured magnets, which are too few to give its error."}, "notes": ["The moments are spins alone, and a site's is that within a sphere whose radius is about 0.4 of its atom's shortest bond.", "The values with spin–orbit coupling rest on a further run, with no atom moved and the spins started along c. All the others leave it out. A small change in an actinide's spin doesn't show that the coupling matters little.", "The moments on uranium are the spins alone, without the orbital moment, which opposes the spin and is usually as large or larger. The real moments on uranium, and their order, may be quite different, or they may vanish.", "In our tests on UO₂, CeO₂ and CeF₃, the gap in r²SCAN+U was about 1 to 3 eV too narrow (against the measured gaps in Chen and Kaltsoyannis, J. Phys. Chem. C 126, 11426, 2022; Lukens et al., Chemical Science, 2023; and Itoh et al., Journal of Luminescence, 2009).", "With spin–orbit coupling a gap in r²SCAN+U is usually too narrow, so it needn't be nearer the real one than the gap without."], "caution": "Some of these results are doubtful; see the notes after them.", "structure": {"cell": {"a": 9.845, "b": 5.903, "c": 5.759, "beta": 124.2}, "sites": [["Zn", "2a", 0, 0, 0], ["U", "2d", 0, 0.5, 0.5], ["F", "4i", 0.237, 0, 0.3308], ["F", "8j", 0.0505, 0.2417, 0.8115]], "relaxed_in": "r²SCAN+U (U = 1 eV on uranium)", "starting_structure": "a calculated one from the Alexandria database"}, "values": {"magnetic_order": "ferromagnetic", "kind_of_order_is_decided_in_this_method": false, "net_moment_μB_per_formula_unit": 2.0, "magnetisation_T": 0.17, "site_moments_μB": {"U": 1.67}, "with_spin_orbit": {"sizes_of_spin_moments_μB": {"U": 1.57}, "net_spin_moment_μB_per_formula_unit": 1.9}, "without_it_on_the_same_k_points": {"sizes_of_spin_moments_μB": {"U": 1.67}, "net_spin_moment_μB_per_formula_unit": 2.0}}, "ground_state": {"method": "r²SCAN+U", "program": "dft", "energy_above_hull_meV_per_atom": 63}, "notes_on_the_results": {"notes": ["The lowest orders that were compared lie within 1 meV per magnetic atom of each other, so in this method the crystal would order only below about 10 K, if at all, unless other pairs of spins couple more strongly.", "The crystal's relaxation moved far from the starting structure.", "The crystal's relaxation began in space group Fm-3m with 8 atoms in the primitive cell, and didn't keep that symmetry.", "The magnetic order is undecided, since the lowest states are too close to rank with confidence. One of them has opposed spins and no net moment, and the values are for another.", "This is the lowest state found from seven collinear starts. With the full k-points, and relaxed only where that promised a gain, the best other state, in which the share of U–U pairs that are opposed is half at 5.74 Å and none at 5.76 Å, lies within 0.1 meV per U of it. The gap depends on the order: in r²SCAN+U and on the same k-points, another state, with opposed spins and no net moment, has a gap that is 0.07 eV wider.", "The electrons with a U may settle in several states, and this is the lowest that a search found in this cell. The orbitals with a U have less symmetry than the starting structure, and the atoms were free to follow. An order of f orbitals can distort a crystal far more here than it really does."]}}